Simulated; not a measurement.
{"formula": "Rb2O2", "space_group": "Cmce", "property": "orbital make-up of the electronic states", "method": {"name": "r²SCAN, with Löwdin's projections of the states", "program": "our DFT code", "known_error": "In our tests on 61 crystals, our DFT code and VASP agreed within 0.05 eV on a centre and 1 point on a share nine times in ten, but another choice of orbitals often changes a share by 10 to 60% of itself, and typically moves a centre by 0.1 eV, or by 0.3 for an early metal's d and 0.7 for a metal's p."}, "notes": ["Our DFT code projects the states on free atoms' orbitals, made orthogonal by Löwdin's method, and our own script averages over energy, so counts and shares are approximate.", "A shell's centre is the mean energy of the middle 80% of its filled states, over all its element's atoms, and its marks are the means around their 10% and 90% points. Its count includes its share of the bonds, so a formally empty shell has one too.", "What a shell has below the lowest energy that is counted, as in the 2s bands of N, O and F, is left out, so its count can be short.", "Energies are from the valence-band top, and states are counted down to −12 eV, or −17 for Rb 4p. A shell may have gaps between its marks, so its centre is a mean and needn't be a level. Weight in a distant band can pull a mark far out, and the centre too.", "The shares of the highest filled and the lowest empty state are means over any states that are degenerate with them. Those within 0.3 eV can differ, since a flatter band nearby can outweigh that state.", "These states are calculated without spin–orbit coupling, which would split Rb 4p.", "The remaining notes are on the crystal's structure and ground state.", "The gap in r²SCAN is typically 20 to 30% too narrow, by our tests."], "caution": "Some of these results are doubtful; see the notes after them.", "structure": {"cell": {"a": 7.074, "b": 7.307, "c": 6.82}, "sites": [["Rb", "8e", 0.25, 0.1622, 0.25], ["O", "8f", 0, 0.0827, 0.5657]], "relaxed_in": "r²SCAN", "starting_structure": "a calculated one from the Alexandria database"}, "values": {"filled_shells": {"Rb 4p": {"electrons_per_atom": 6.0, "centre_eV": -10.98, "lower_mark_eV": -11.5, "upper_mark_eV": -10.6}, "O 2p": {"electrons_per_atom": 4.7, "centre_eV": -2.48, "lower_mark_eV": -4.9, "upper_mark_eV": -0.1}}, "shares_within_0.3_eV_of_the_valence_band_top_percent": {"O 2p": 94, "the rest": 6}, "shares_within_0.3_eV_of_the_conduction_band_bottom_percent": {"O 2p": 10, "the rest": 90}, "shares_of_the_highest_filled_state_percent": {"O 2p": 94, "the rest": 6}, "shares_of_the_lowest_empty_state_percent": {"O 2p": 7, "the rest": 93}}, "ground_state": {"method": "r²SCAN", "program": "our DFT code", "energy_above_hull_meV_per_atom": 0, "magnetic_order": "none"}, "notes_on_the_results": {"notes": ["The highest energy at which Rb 4p holds most of the states is −10.36 eV, and the next band begins 5.30 eV above that.", "The rest of the states lies in shells that aren't named, such as most elements' outer s, or in no orbital, as between the atoms. At the conduction-band bottom it is so large that the named shells are a poor description. Most metals' empty p shells aren't projected on, so their neighbours' counts and shares take in part of that weight."]}, "run_times": {"this_property": ["Our DFT code, r²SCAN single point with density of states (8 atoms, 100 k-points, 968-point k-mesh for the density of states): 12 s on 16 vCPUs (Intel Xeon)."]}}